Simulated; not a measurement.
{"formula": "ScSnNbO6", "space_group": "P4_2nm", "property": "effective masses", "method": {"name": "r²SCAN without spin–orbit coupling or phonons, as the bare bands' conductivity masses, averaged over each edge's carriers at 300 K", "program": "The DFT code and BoltzTraP2 26.3.1", "known_error": "In our tests against HSE06 with spin–orbit coupling, r²SCAN's mean masses were 8% off for the electrons of 12 semiconductors and 13% off for the holes of nine, which were mostly too light."}, "notes": ["A carrier's mass is the harmonic mean over directions.", "The distance to the next band is the least at one k-point, among the states within 0.1 eV of the edge.", "The remaining notes are on the crystal's structure and ground state.", "The gap in r²SCAN is typically 20 to 30% too narrow, by our tests."], "values": {"electron_mass_mₑ": 1.2, "electron_masses_by_direction_mₑ": {"in the ab plane": 2.0, "along c": 0.64}, "electron_density_of_states_mass_mₑ": 1.3, "effective_density_of_conduction_states_at_300_K_per_cm3": 3.8e+19, "conduction_bottom_at": "Γ", "distance_to_the_next_conduction_band_eV": 0.8, "hole_mass_mₑ": 1.9, "hole_masses_by_direction_mₑ": {"in the ab plane": 1.8, "along c": 2.1}, "hole_density_of_states_mass_mₑ": 1.9, "effective_density_of_valence_states_at_300_K_per_cm3": 6.4e+19, "valence_top_at": "Γ", "distance_to_the_next_valence_band_eV": 0.28}, "structure": {"cell": {"a": 4.772, "c": 9.456}, "sites": [["Sc", "2a", 0, 0, 0], ["Sn", "2a", 0, 0, 0.3318], ["Nb", "2a", 0, 0, 0.668], ["O", "4c", 0.1896, 0.1896, 0.5033], ["O", "4c", 0.1944, 0.1944, 0.8227], ["O", "4c", 0.2032, 0.2032, 0.1692]], "relaxed_in": "r²SCAN", "starting_structure": "a calculated one from the Alexandria database"}, "ground_state": {"method": "r²SCAN", "program": "dft", "energy_above_hull_meV_per_atom": 47, "magnetic_order": "none"}, "run_times": {"this_property": ["r²SCAN single point with band energies, 2 runs (18 atoms, 75 k-points): 19 s (bands at 25 k-points) and 24 s (bands at 32 k-points) on 4 vCPUs (AMD EPYC).", "r²SCAN single point with band energies, 4 runs (18 atoms, 75 k-points): from 13 s (bands at 101 k-points) to 29 s (bands at 320 k-points) on 16 vCPUs (AMD EPYC), summing to 86 s.", "BoltzTraP2, band interpolation and Boltzmann transport (18 atoms, 3 bands, 269 irreducible k-points): 11 s on 4 vCPUs (AMD EPYC).", "Together these used 27 vCPU-minutes."]}}